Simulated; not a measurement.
{"formula": "Li3GaH6", "space_group": "P2_1/c", "property": "relaxed structure and formation energy", "method": {"name": "r²SCAN", "program": "dft", "known_error": "On compounds other than oxides and halides in our tests, it missed measured formation enthalpies by 0.06 eV per atom and volumes by 1.6% on average. Its competing phases and elements may have used any of our builds. Put on one zero, their energies agreed within 0.13 meV per atom in nine of ten, but about one magnetic run in fifty ended in another state."}, "notes": ["The hull is built from a list of measured and predicted phases of these elements, in the same method. Most of those were relaxed by a learned potential and then loosely by DFT, which in a few left the potential's cell as it was.", "The formation energy leaves out zero-point energy, which matters with so much hydrogen.", "A label such as Li1 counts that element's sites, in the structure's order.", "The formation energy is relative to bcc Li, α-Ga and H₂ molecules.", "The gap in r²SCAN is typically 20 to 30% too narrow, by our tests."], "structure": {"cell": {"a": 4.703, "b": 5, "c": 8.52, "beta": 124.35}, "sites": [["Li", "2a", 0, 0, 0], ["Li", "4e", 0.24, 0.0614, 0.7254], ["Ga", "2d", 0.5, 0, 0.5], ["H", "4e", 0.1427, 0.0728, 0.2687], ["H", "4e", 0.2342, 0.6751, 0.0428], ["H", "4e", 0.4175, 0.2079, 0.0882]], "relaxed_in": "r²SCAN", "before_relaxation": {"source": "a guess, made by putting other elements into a known structure and scaling its cell", "space_group": "P2_1/c", "cell": {"a": 4.728, "b": 4.836, "c": 8.253, "beta": 124.81}, "sites": [["Li", "2a", 0, 0, 0], ["Li", "4e", 0.254, 0.039, 0.748], ["Ga", "2d", 0.5, 0, 0.5], ["H", "4e", 0.194, 0.041, 0.285], ["H", "4e", 0.278, 0.672, 0.044], ["H", "4e", 0.391, 0.234, 0.056]]}}, "values": {"formation_energy_eV_per_atom": -0.199, "energy_above_hull_meV_per_atom": 85, "cohesive_energy_eV_per_atom": 2.36, "band_gap_eV": 2.81, "gap_is_direct": true, "least_direct_gap_eV": 2.81, "density_g_per_cm3": 1.94, "volume_Å3_per_atom": 8.27, "magnetic_order": "none", "dimensions_of_bonding": 3, "is_polar": false, "nearest_neighbours_Å": {"Ga–H": 1.73, "Li–H": 1.88}, "neighbours": {"Li1": "6 H (2 at 1.88, 2 at 1.96 and 2 at 2.02 Å) [LiH₆ octahedron, angles 81 to 99°]", "Li2": "6 H at 1.94 to 2.18 Å", "Ga": "6 H (2 at 1.73, 2 at 1.76 and 2 at 1.78 Å) [GaH₆ octahedron]", "H1": "1 Ga at 1.76 Å and 3 Li (1 at 1.95, 1 at 1.97 and 1 at 2.02 Å)", "H2": "1 Ga at 1.73 Å and 3 Li (1 at 1.88, 1 at 1.94 and 1 at 2.18 Å)", "H3": "1 Ga at 1.78 Å and 3 Li (1 at 1.96, 1 at 2.01 and 1 at 2.12 Å)"}, "shortest_distances_of_other_pairs_Å": {"Li–Li": 2.71, "Li–Ga": 2.82}, "lowest_mixture_of_other_formulas": [{"formula": "LiH", "space_group": "Fm-3m", "share_of_atoms": 0.543, "formation_energy_eV_per_atom": -0.468, "structure_is_from": "the Materials Project"}, {"formula": "H2", "share_of_atoms": 0.329}, {"formula": "Li2Ga7", "space_group": "Cm", "share_of_atoms": 0.129, "formation_energy_eV_per_atom": -0.233, "structure_is_from": "the Materials Project"}], "energy_above_that_mixture_meV_per_atom": 85}, "notes_on_the_results": {"notes": ["DFT reaches this structure both by itself and after a learned potential has taken the relaxation's first steps. No distortion of lower symmetry was looked for, except any that an order of spins or orbitals brings, so the crystal may be unstable against one.", "Through its 6 H, Li1 shares faces with 2 Li, and corners with 6 Li (Li–H–Li 98 to 115°) and 6 Ga. Through its 6 H, Li2 shares a face with 1 Li, edges with 1 Li and 2 Ga, and corners with 7 Li (Li–H–Li 98 to 130°) and 2 Ga. Through its 6 H, Ga shares edges with 4 Li, and corners with 10 Li.", "Another structure of this formula, one built by analogy with a form of Li₃AlH₆, in space group R-3, lies 8 meV per atom below the crystal. That structure has a formation energy of −0.207 eV per atom and 8.8 Å³ per atom, and is listed with 20 atoms in its primitive cell. On its own mesh of k-points, that structure's gap is 2.2 eV in r²SCAN.", "No moments survive from a start with parallel spins.", "The band gap is direct, at Γ. The valence bands are as high at a point near k = (0.03, 0.07, 0.02), to within 0.01 eV. Here k is in the reciprocal axes of the conventional cell."]}, "run_times": {"relaxation_and_ground_state": ["The learned potential PET-MAD, first guess at the structure, which DFT may not use (20 atoms): 14 s on 4 vCPUs (AMD EPYC).", "r²SCAN single point, 2 runs (20 atoms, 60 k-points, spin-polarised): 17 to 18 s each on 4 vCPUs (Intel Xeon).", "r²SCAN single point (20 atoms, 240 k-points): 6 s on 16 vCPUs (Intel Xeon).", "r²SCAN relaxation (20 atoms, 60 k-points, 6 steps): 6 s on 16 vCPUs (AMD EPYC).", "r²SCAN relaxation (20 atoms, 36 k-points, 6 steps): 10 s on 4 vCPUs (Intel Xeon).", "r²SCAN single point with band energies (20 atoms, 60 k-points, bands at 121 k-points): 7 s on 16 vCPUs (Intel Xeon).", "r²SCAN single point with band energies, 2 runs (20 atoms, 60 k-points): 7 s (bands at 6 k-points) and 10 s (bands at 9 k-points) on 4 vCPUs (Intel Xeon).", "Together these used 10 vCPU-minutes."]}}